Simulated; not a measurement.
{"material": "amorphous Al₀.₇B₀.₃O₀.₉₁N₀.₃₉ on GaN", "family": "amorphous insulators on GaN and silicon carbide", "design": {"channel": "GaN", "host": "Al", "guest": "B", "share": 0.3, "nitrogen": 0.3}, "what": "one periodic stack of amorphous Al₀.₇B₀.₃O₀.₉₁N₀.₃₉ and GaN(0001), with two interfaces", "formula": "Al42Ga120B18H18N146O60", "method": "Quenched from the melt with the learned potential PET-MAD, and partly relaxed in r²SCAN with the channel's inner planes held. The barriers use this stack's line-up, HSE06 edges for the channel, and dielectric-dependent PBE0 edges for the vibrating glass. The channel is two mirrored halves, whose backs are capped with hydrogen and face each other across a gap.", "check_against_measurements": {"summary": "Barriers for holes were compared with 18 photoemission values from three groups, mostly of simple oxides on GaN. A change of insulator within one group's values was 0.63 eV off, against 1.03 eV for predicting no change, but among the metal oxides alone it was hardly better than predicting no change. Barriers for electrons failed the same check (1.6 eV off, no better than no change), and oxynitrides, the interface's own dipole and the other properties are unchecked.", "properties": {"barrier for holes": {"bar": "missed, with an error in a change of 0.63 eV, where 0.5 was allowed and predicting no change gives 1.03", "least_change_taken_as_resolved": "0.65 eV"}}, "failed": {"barrier for electrons": "an error in a change of 1.63 eV, against a bar of 0.50 and 1.60 for predicting no change"}}, "known_limit": "Against 12 measured cases on GaN and SiC, ten of this method's conduction edges were within about 0.8 eV, as often high as low. MgO's was about 3 eV too low, and that of an oxide of Al and Ti 1.5 eV too high. So a change in the barrier for electrons between insulators was no better than predicting none.", "caveats": ["By our own rule, a cell is partly crystallised if its cations' strongest Bragg peak is over half a perfect crystal's. Glassy ones have 0.15 to 0.4 of it, and some lie between.", "The hybrid's gaps of these glasses can miss those of real films by about 2 eV either way. Silica's is 9.9 eV against a measured 8.9 (Afanas'ev and Stesmans, 2000), and MgO's barriers on GaN are 2.3 eV for holes and 0.1 for electrons, against a measured 1.2 and 2.8 (Supardan and colleagues, 2019)."], "against_photoemission": "This very pair wasn't compared. In the check's Al₂O₃ on GaN, the insulator's conduction edge over the channel's valence edge is 0.13 eV above the median of 3 series of measurements (whose values span 0.8 eV), and the barrier for holes is within 0.1 eV of the median of 2 series of measurements (whose values span 0.8 eV). Nitrogen moves the valence edge, and this design may miss by another amount.", "quench_ps": 13.8, "partly_crystallised": false, "strongest_bragg_peak_of_the_cations": 0.16, "barriers_ev": {"electrons": 2.27, "holes": 1.006}, "r2scan_gap_at_one_k_point_ev": 1.468, "largest_force_left_ev_angstrom": 0.111, "structure_from_learned_potential": {"lattice_angstrom": [[9.567, 5.524, 0.0], [-9.567, 5.524, 0.0], [0.0, 0.0, 46.626]], "sites_fractional": [["Ga", 0.0041, 0.5029, 0.6008], ["Ga", 0.1709, 0.8342, 0.5997], ["Ga", 0.0072, 0.0046, 0.6], ["Ga", 0.175, 0.3391, 0.5987], ["Ga", 0.3346, 0.6682, 0.6024], ["Ga", 0.3427, 0.1767, 0.6019], ["Ga", 0.515, 0.5054, 0.6029], ["Ga", 0.6809, 0.848, 0.6072], ["Ga", 0.5022, 0.0032, 0.5961], ["Ga", 0.6757, 0.336, 0.6009], ["Ga", 0.8371, 0.6742, 0.6018], ["Ga", 0.8454, 0.1716, 0.6022], ["N", 0.17, 0.666, 0.5868], ["N", 0.3402, 0.0099, 0.5865], ["N", 0.1755, 0.1724, 0.5871], ["N", 0.3465, 0.5077, 0.5884], ["N", 0.5052, 0.8358, 0.5906], ["N", 0.5091, 0.3364, 0.5874], ["N", 0.6717, 0.6797, 0.5888], ["N", 0.8406, 0.0047, 0.5878], ["N", 0.6732, 0.1681, 0.5876], ["N", 0.8383, 0.5054, 0.5885], ["N", 0.0035, 0.8357, 0.5871], ["N", 0.0068, 0.3382, 0.5869], ["Ga", 0.167, 0.6662, 0.5455], ["Ga", 0.3334, 0.0017, 0.545], ["Ga", 0.1678, 0.167, 0.5455], ["Ga", 0.3362, 0.5017, 0.5463], ["Ga", 0.5014, 0.832, 0.5466], ["Ga", 0.5006, 0.3336, 0.5459], ["Ga", 0.667, 0.669, 0.5471], ["Ga", 0.8333, 0.9997, 0.5464], ["Ga", 0.6686, 0.1679, 0.5454], ["Ga", 0.8341, 0.5013, 0.5461], ["Ga", 0.9997, 0.8332, 0.5457], ["Ga", 0.0004, 0.3336, 0.5455], ["N", 0.0, 0.5, 0.5323], ["N", 0.1667, 0.8333, 0.5323], ["N", 0.0, 0.0, 0.5323], ["N", 0.1667, 0.3333, 0.5323], ["N", 0.3333, 0.6667, 0.5323], ["N", 0.3333, 0.1667, 0.5323], ["N", 0.5, 0.5, 0.5323], ["N", 0.6667, 0.8333, 0.5323], ["N", 0.5, 0.0, 0.5323], ["N", 0.6667, 0.3333, 0.5323], ["N", 0.8333, 0.6667, 0.5323], ["N", 0.8333, 0.1667, 0.5323], ["Ga", 0.0, 0.5, 0.4904], ["Ga", 0.1667, 0.8333, 0.4904], ["Ga", 0.0, 0.0, 0.4904], ["Ga", 0.1667, 0.3333, 0.4904], ["Ga", 0.3333, 0.6667, 0.4904], ["Ga", 0.3333, 0.1667, 0.4904], ["Ga", 0.5, 0.5, 0.4904], ["Ga", 0.6667, 0.8333, 0.4904], ["Ga", 0.5, 0.0, 0.4904], ["Ga", 0.6667, 0.3333, 0.4904], ["Ga", 0.8333, 0.6667, 0.4904], ["Ga", 0.8333, 0.1667, 0.4904], ["N", 0.1667, 0.6667, 0.4766], ["N", 0.3333, 1.0, 0.4766], ["N", 0.1667, 0.1667, 0.4766], ["N", 0.3333, 0.5, 0.4766], ["N", 0.5, 0.8333, 0.4766], ["N", 0.5, 0.3333, 0.4766], ["N", 0.6667, 0.6667, 0.4766], ["N", 0.8333, 1.0, 0.4766], ["N", 0.6667, 0.1667, 0.4766], ["N", 0.8333, 0.5, 0.4766], ["N", 0.0, 0.8333, 0.4766], ["N", 1.0, 0.3333, 0.4766], ["Ga", 0.1667, 0.6667, 0.4347], ["Ga", 0.3333, 1.0, 0.4347], ["Ga", 0.1667, 0.1667, 0.4347], ["Ga", 0.3333, 0.5, 0.4347], ["Ga", 0.5, 0.8333, 0.4347], ["Ga", 0.5, 0.3333, 0.4347], ["Ga", 0.6667, 0.6667, 0.4347], ["Ga", 0.8333, 1.0, 0.4347], ["Ga", 0.6667, 0.1667, 0.4347], ["Ga", 0.8333, 0.5, 0.4347], ["Ga", 0.0, 0.8333, 0.4347], ["Ga", 1.0, 0.3333, 0.4347], ["N", 0.0, 0.5, 0.4209], ["N", 0.1667, 0.8333, 0.4209], ["N", 0.0, 0.0, 0.4209], ["N", 0.1667, 0.3333, 0.4209], ["N", 0.3333, 0.6667, 0.4209], ["N", 0.3333, 0.1667, 0.4209], ["N", 0.5, 0.5, 0.4209], ["N", 0.6667, 0.8333, 0.4209], ["N", 0.5, 0.0, 0.4209], ["N", 0.6667, 0.3333, 0.4209], ["N", 0.8333, 0.6667, 0.4209], ["N", 0.8333, 0.1667, 0.4209], ["Ga", 0.0, 0.5, 0.379], ["Ga", 0.1667, 0.8333, 0.379], ["Ga", 0.0, 0.0, 0.379], ["Ga", 0.1667, 0.3333, 0.379], ["Ga", 0.3333, 0.6667, 0.379], ["Ga", 0.3333, 0.1667, 0.379], ["Ga", 0.5, 0.5, 0.379], ["Ga", 0.6667, 0.8333, 0.379], ["Ga", 0.5, 0.0, 0.379], ["Ga", 0.6667, 0.3333, 0.379], ["Ga", 0.8333, 0.6667, 0.379], ["Ga", 0.8333, 0.1667, 0.379], ["N", 0.1667, 0.6667, 0.3652], ["N", 0.3333, 1.0, 0.3652], ["N", 0.1667, 0.1667, 0.3652], ["N", 0.3333, 0.5, 0.3652], ["N", 0.5, 0.8333, 0.3652], ["N", 0.5, 0.3333, 0.3652], ["N", 0.6667, 0.6667, 0.3652], ["N", 0.8333, 1.0, 0.3652], ["N", 0.6667, 0.1667, 0.3652], ["N", 0.8333, 0.5, 0.3652], ["N", 0.0, 0.8333, 0.3652], ["N", 1.0, 0.3333, 0.3652], ["H", 0.3333, 1.0, 0.3433], ["H", 0.1667, 0.1667, 0.3433], ["H", 0.3333, 0.5, 0.3433], ["H", 0.5, 0.8333, 0.3433], ["H", 0.6667, 0.6667, 0.3433], ["H", 0.6667, 0.1667, 0.3433], ["H", 0.8333, 0.5, 0.3433], ["H", 0.0, 0.8333, 0.3433], ["H", 1.0, 0.3333, 0.3433], ["Ga", 0.0041, 0.4973, 0.999], ["Ga", 0.1517, 0.8244, 0.9965], ["Ga", 0.0006, 0.9997, 0.0009], ["Ga", 0.1713, 0.333, 0.0021], ["Ga", 0.3335, 0.6705, 0.9998], ["Ga", 0.3218, 0.1672, 0.0029], ["Ga", 0.4962, 0.5033, 0.005], ["Ga", 0.6522, 0.8238, 0.0012], ["Ga", 0.4983, 0.0028, 0.0016], ["Ga", 0.6732, 0.3343, 0.0002], ["Ga", 0.829, 0.6699, 0.9992], ["Ga", 0.8256, 0.1577, 0.9985], ["N", 0.1644, 0.6667, 0.0128], ["N", 0.3233, 0.9972, 0.0109], ["N", 0.1613, 0.1654, 0.0168], ["N", 0.3318, 0.5029, 0.0157], ["N", 0.4945, 0.8358, 0.0154], ["N", 0.4988, 0.3326, 0.0113], ["N", 0.664, 0.6625, 0.0162], ["N", 0.8271, 0.9923, 0.0128], ["N", 0.6663, 0.1687, 0.015], ["N", 0.8388, 0.5051, 0.013], ["N", 0.9951, 0.8301, 0.0144], ["N", 0.998, 0.3266, 0.0126], ["Ga", 0.1662, 0.667, 0.0549], ["Ga", 0.331, 0.9978, 0.055], ["Ga", 0.1653, 0.166, 0.0574], ["Ga", 0.3325, 0.5009, 0.057], ["Ga", 0.4994, 0.8332, 0.0563], ["Ga", 0.5009, 0.333, 0.056], ["Ga", 0.6681, 0.6673, 0.0571], ["Ga", 0.8328, 0.9993, 0.0551], ["Ga", 0.6674, 0.167, 0.0561], ["Ga", 0.8353, 0.5021, 0.0551], ["Ga", 0.9997, 0.8326, 0.0555], ["Ga", 0.999, 0.3322, 0.0552], ["N", 0.0, 0.5, 0.0694], ["N", 0.1667, 0.8333, 0.0694], ["N", 0.0, 0.0, 0.0694], ["N", 0.1667, 0.3333, 0.0694], ["N", 0.3333, 0.6667, 0.0694], ["N", 0.3333, 0.1667, 0.0694], ["N", 0.5, 0.5, 0.0694], ["N", 0.6667, 0.8333, 0.0694], ["N", 0.5, 0.0, 0.0694], ["N", 0.6667, 0.3333, 0.0694], ["N", 0.8333, 0.6667, 0.0694], ["N", 0.8333, 0.1667, 0.0694], ["Ga", 0.0, 0.5, 0.1114], ["Ga", 0.1667, 0.8333, 0.1114], ["Ga", 0.0, 0.0, 0.1114], ["Ga", 0.1667, 0.3333, 0.1114], ["Ga", 0.3333, 0.6667, 0.1114], ["Ga", 0.3333, 0.1667, 0.1114], ["Ga", 0.5, 0.5, 0.1114], ["Ga", 0.6667, 0.8333, 0.1114], ["Ga", 0.5, 0.0, 0.1114], ["Ga", 0.6667, 0.3333, 0.1114], ["Ga", 0.8333, 0.6667, 0.1114], ["Ga", 0.8333, 0.1667, 0.1114], ["N", 0.1667, 0.6667, 0.1251], ["N", 0.3333, 1.0, 0.1251], ["N", 0.1667, 0.1667, 0.1251], ["N", 0.3333, 0.5, 0.1251], ["N", 0.5, 0.8333, 0.1251], ["N", 0.5, 0.3333, 0.1251], ["N", 0.6667, 0.6667, 0.1251], ["N", 0.8333, 1.0, 0.1251], ["N", 0.6667, 0.1667, 0.1251], ["N", 0.8333, 0.5, 0.1251], ["N", 0.0, 0.8333, 0.1251], ["N", 1.0, 0.3333, 0.1251], ["Ga", 0.1667, 0.6667, 0.1671], ["Ga", 0.3333, 1.0, 0.1671], ["Ga", 0.1667, 0.1667, 0.1671], ["Ga", 0.3333, 0.5, 0.1671], ["Ga", 0.5, 0.8333, 0.1671], ["Ga", 0.5, 0.3333, 0.1671], ["Ga", 0.6667, 0.6667, 0.1671], ["Ga", 0.8333, 1.0, 0.1671], ["Ga", 0.6667, 0.1667, 0.1671], ["Ga", 0.8333, 0.5, 0.1671], ["Ga", 0.0, 0.8333, 0.1671], ["Ga", 1.0, 0.3333, 0.1671], ["N", 0.0, 0.5, 0.1808], ["N", 0.1667, 0.8333, 0.1808], ["N", 0.0, 0.0, 0.1808], ["N", 0.1667, 0.3333, 0.1808], ["N", 0.3333, 0.6667, 0.1808], ["N", 0.3333, 0.1667, 0.1808], ["N", 0.5, 0.5, 0.1808], ["N", 0.6667, 0.8333, 0.1808], ["N", 0.5, 0.0, 0.1808], ["N", 0.6667, 0.3333, 0.1808], ["N", 0.8333, 0.6667, 0.1808], ["N", 0.8333, 0.1667, 0.1808], ["Ga", 0.0, 0.5, 0.2228], ["Ga", 0.1667, 0.8333, 0.2228], ["Ga", 0.0, 0.0, 0.2228], ["Ga", 0.1667, 0.3333, 0.2228], ["Ga", 0.3333, 0.6667, 0.2228], ["Ga", 0.3333, 0.1667, 0.2228], ["Ga", 0.5, 0.5, 0.2228], ["Ga", 0.6667, 0.8333, 0.2228], ["Ga", 0.5, 0.0, 0.2228], ["Ga", 0.6667, 0.3333, 0.2228], ["Ga", 0.8333, 0.6667, 0.2228], ["Ga", 0.8333, 0.1667, 0.2228], ["N", 0.1667, 0.6667, 0.2365], ["N", 0.3333, 1.0, 0.2365], ["N", 0.1667, 0.1667, 0.2365], ["N", 0.3333, 0.5, 0.2365], ["N", 0.5, 0.8333, 0.2365], ["N", 0.5, 0.3333, 0.2365], ["N", 0.6667, 0.6667, 0.2365], ["N", 0.8333, 1.0, 0.2365], ["N", 0.6667, 0.1667, 0.2365], ["N", 0.8333, 0.5, 0.2365], ["N", 0.0, 0.8333, 0.2365], ["N", 1.0, 0.3333, 0.2365], ["H", 0.3333, 1.0, 0.2584], ["H", 0.1667, 0.1667, 0.2584], ["H", 0.3333, 0.5, 0.2584], ["H", 0.5, 0.8333, 0.2584], ["H", 0.6667, 0.6667, 0.2584], ["H", 0.6667, 0.1667, 0.2584], ["H", 0.8333, 0.5, 0.2584], ["H", 0.0, 0.8333, 0.2584], ["H", 1.0, 0.3333, 0.2584], ["O", 0.1429, 0.6944, 0.863], ["O", 0.8797, 0.5167, 0.9238], ["N", 0.8695, 0.3862, 0.6981], ["Al", 0.5528, 0.9656, 0.6954], ["Al", 0.7001, 0.8305, 0.6822], ["O", 0.9298, 0.0684, 0.8963], ["B", 0.9808, 0.9385, 0.7704], ["N", 0.8514, 0.8556, 0.7539], ["O", 0.1978, 0.3669, 0.6385], ["Al", 0.6244, 0.27, 0.7221], ["O", 0.3706, 0.4255, 0.688], ["O", 0.9977, 0.4724, 0.6412], ["O", 0.5703, 0.8057, 0.7711], ["N", 0.5762, 0.3355, 0.7545], ["O", 0.3079, 0.5075, 0.8745], ["O", 0.0178, 0.8958, 0.7941], ["O", 0.5567, 0.2219, 0.8216], ["Al", 0.2753, 0.7871, 0.6607], ["Al", 0.5947, 0.0867, 0.8315], ["B", 0.6423, 0.0568, 0.9497], ["Al", 0.5104, 0.4466, 0.8481], ["Al", 0.5411, 0.4915, 0.6998], ["O", 0.7501, 0.7964, 0.8139], ["O", 0.5222, 0.0199, 0.9631], ["O", 0.9599, 0.6969, 0.7194], ["O", 0.6633, 0.4926, 0.8299], ["Al", 0.1389, 0.327, 0.7082], ["O", 0.5734, 0.4371, 0.927], ["B", 0.2946, 0.4534, 0.7464], ["Al", 0.5073, 0.0117, 0.8973], ["Al", 0.8249, 0.6909, 0.7403], ["Al", 0.7217, 0.3765, 0.8272], ["O", 0.7289, 0.3693, 0.9623], ["B", 0.258, 0.6588, 0.7484], ["N", 0.5637, 0.4864, 0.641], ["Al", 0.2691, 0.4935, 0.8364], ["Al", 0.268, 0.3384, 0.8897], ["B", 0.33, 0.2977, 0.8055], ["B", 0.9661, 0.1424, 0.7782], ["B", 0.8668, 0.2844, 0.7181], ["B", 0.482, 0.7975, 0.837], ["O", 0.5143, 0.0781, 0.7155], ["B", 0.231, 0.7355, 0.8859], ["Al", 0.196, 0.5435, 0.9386], ["B", 0.7319, 0.7747, 0.9517], ["Al", 0.2276, 0.1507, 0.7539], ["O", 0.9478, 0.6295, 0.8122], ["Al", 0.539, 0.3191, 0.6552], ["O", 0.9548, 0.2267, 0.7205], ["O", 0.86, 0.2603, 0.9104], ["O", 0.1252, 0.2022, 0.6833], ["O", 0.0317, 0.4645, 0.9588], ["Al", 0.7429, 0.8781, 0.782], ["O", 0.3632, 0.8441, 0.8872], ["O", 0.1744, 0.7375, 0.6937], ["Al", 0.2797, 0.3019, 0.6614], ["Al", 0.0186, 0.5585, 0.8419], ["O", 0.7227, 0.067, 0.6841], ["O", 0.2664, 0.3207, 0.9695], ["O", 0.1392, 0.4729, 0.6919], ["Al", 0.9364, 0.2927, 0.8243], ["B", 0.9933, 0.1569, 0.8743], ["O", 0.7634, 0.2442, 0.7391], ["O", 0.291, 0.2507, 0.9222], ["O", 0.8679, 0.9493, 0.6991], ["O", 0.9097, 0.1861, 0.8562], ["N", 0.3247, 0.2008, 0.788], ["O", 0.5768, 0.8169, 0.8605], ["N", 0.3409, 0.6546, 0.9609], ["Al", 0.9046, 0.7685, 0.8179], ["Al", 0.1227, 0.8557, 0.7116], ["O", 0.4427, 0.9091, 0.6677], ["O", 0.7555, 0.1678, 0.8125], ["O", 0.3359, 0.8056, 0.7554], ["O", 0.6659, 0.6528, 0.68], ["O", 0.6346, 0.0038, 0.9214], ["Al", 0.2011, 0.0048, 0.651], ["O", 0.063, 0.0148, 0.9645], ["O", 0.587, 0.6066, 0.8678], ["O", 0.2009, 0.3932, 0.9254], ["Al", 0.0391, 0.5689, 0.7086], ["N", 0.8431, 0.1788, 0.6419], ["O", 0.5759, 0.3499, 0.6931], ["N", 0.0047, 0.8094, 0.9076], ["N", 0.8904, 0.7978, 0.8569], ["O", 0.8188, 0.8955, 0.9365], ["B", 0.7569, 0.0496, 0.6556], ["O", 0.1213, 0.5902, 0.7429], ["Al", 0.723, 0.1616, 0.7742], ["N", 0.1996, 0.8568, 0.6376], ["O", 0.1118, 0.9566, 0.6842], ["B", 0.9513, 0.8067, 0.8821], ["Al", 0.7083, 0.7633, 0.8511], ["Al", 0.1563, 0.486, 0.6545], ["Al", 0.3865, 0.9921, 0.7434], ["Al", 0.8431, 0.3309, 0.6588], ["N", 0.0425, 0.0861, 0.7616], ["O", 0.823, 0.3999, 0.7936], ["N", 0.3445, 0.5925, 0.7476], ["N", 0.6169, 0.5786, 0.7355], ["O", 0.4781, 0.6817, 0.9187], ["N", 0.3494, 0.1918, 0.6451], ["N", 0.7907, 0.1448, 0.9586], ["O", 0.0195, 0.2431, 0.7976], ["Al", 0.8074, 0.2487, 0.8754], ["Al", 0.4688, 0.8822, 0.7837], ["O", 0.2871, 0.6489, 0.6423], ["N", 0.8036, 0.6937, 0.9583], ["N", 0.8584, 0.3938, 0.8511], ["B", 0.4736, 0.6995, 0.9478], ["N", 0.3561, 0.4001, 0.8236], ["B", 0.2512, 0.3189, 0.941], ["Al", 0.7347, 0.513, 0.9413], ["B", 0.6848, 0.6076, 0.652], ["N", 0.243, 0.3228, 0.7398], ["N", 0.5226, 0.0645, 0.7727], ["O", 0.686, 0.3143, 0.6418], ["N", 0.6028, 0.7502, 0.9637], ["O", 0.4221, 0.3327, 0.8768], ["Al", 0.495, 0.2117, 0.7851], ["Al", 0.035, 0.6783, 0.9258], ["Al", 0.8253, 0.0651, 0.9244], ["O", 0.1698, 0.6499, 0.9118], ["O", 0.0856, 0.7765, 0.9585], ["Al", 0.5358, 0.6976, 0.7403], ["O", 0.5778, 0.8171, 0.7102], ["O", 0.8137, 0.6836, 0.6409], ["O", 0.6316, 0.1092, 0.8686], ["N", 0.7106, 0.9052, 0.6468], ["Al", 0.8595, 0.3494, 0.9418], ["O", 0.3919, 0.6655, 0.8291], ["Al", 0.4726, 0.6567, 0.8832], ["Al", 0.4618, 0.2816, 0.9104], ["B", 0.8551, 0.5349, 0.7897], ["O", 0.0515, 0.0243, 0.6385], ["Al", 0.8922, 0.0327, 0.7341], ["N", 0.8162, 0.0632, 0.7689], ["Al", 0.9763, 0.8657, 0.9436], ["B", 0.6469, 0.4839, 0.756], ["N", 0.49, 0.9085, 0.8215], ["N", 0.2293, 0.9961, 0.7379], ["Al", 0.0058, 0.0279, 0.6744], ["N", 0.7814, 0.5745, 0.7708], ["O", 0.1304, 0.225, 0.8688], ["O", 0.1011, 0.4655, 0.8284], ["O", 0.4735, 0.1352, 0.9101]]}, "structure_after_r2scan": {"lattice_angstrom": [[9.567, 5.524, 0.0], [-9.567, 5.524, 0.0], [0.0, 0.0, 46.626]], "sites_fractional": [["Ga", 0.0018, 0.5009, 0.6011], ["Ga", 0.1682, 0.832, 0.5999], ["Ga", 0.0044, 0.003, 0.6001], ["Ga", 0.1725, 0.337, 0.5989], ["Ga", 0.3318, 0.6657, 0.6027], ["Ga", 0.3393, 0.1741, 0.6023], ["Ga", 0.5135, 0.5032, 0.603], ["Ga", 0.6783, 0.8463, 0.6072], ["Ga", 0.5008, 0.0019, 0.5967], ["Ga", 0.6726, 0.3339, 0.6012], ["Ga", 0.8355, 0.6731, 0.6021], ["Ga", 0.8432, 0.1698, 0.6025], ["N", 0.1678, 0.6641, 0.5869], ["N", 0.3381, 0.0076, 0.5868], ["N", 0.1731, 0.1708, 0.5871], ["N", 0.3444, 0.5058, 0.5886], ["N", 0.5023, 0.8338, 0.5904], ["N", 0.5062, 0.3337, 0.5874], ["N", 0.67, 0.6777, 0.5888], ["N", 0.8383, 0.0031, 0.5878], ["N", 0.6715, 0.1669, 0.5876], ["N", 0.836, 0.5038, 0.5888], ["N", 0.0012, 0.8346, 0.587], ["N", 0.005, 0.3368, 0.587], ["Ga", 0.1666, 0.6658, 0.5457], ["Ga", 0.3334, 0.0017, 0.5453], ["Ga", 0.1676, 0.1669, 0.5456], ["Ga", 0.336, 0.5015, 0.5465], ["Ga", 0.5009, 0.8318, 0.5468], ["Ga", 0.5003, 0.3332, 0.546], ["Ga", 0.6669, 0.6689, 0.5472], ["Ga", 0.8332, 0.9997, 0.5465], ["Ga", 0.6683, 0.1677, 0.5457], ["Ga", 0.8339, 0.5012, 0.5464], ["Ga", 0.9993, 0.833, 0.5458], ["Ga", 0.0002, 0.3335, 0.5457], ["N", 0.0, 0.5, 0.5323], ["N", 0.1667, 0.8333, 0.5323], ["N", 0.0, 0.0, 0.5323], ["N", 0.1667, 0.3333, 0.5323], ["N", 0.3333, 0.6667, 0.5323], ["N", 0.3333, 0.1667, 0.5323], ["N", 0.5, 0.5, 0.5323], ["N", 0.6667, 0.8333, 0.5323], ["N", 0.5, 0.0, 0.5323], ["N", 0.6667, 0.3333, 0.5323], ["N", 0.8333, 0.6667, 0.5323], ["N", 0.8333, 0.1667, 0.5323], ["Ga", 0.0, 0.5, 0.4904], ["Ga", 0.1667, 0.8333, 0.4904], ["Ga", 0.0, 0.0, 0.4904], ["Ga", 0.1667, 0.3333, 0.4904], ["Ga", 0.3333, 0.6667, 0.4904], ["Ga", 0.3333, 0.1667, 0.4904], ["Ga", 0.5, 0.5, 0.4904], ["Ga", 0.6667, 0.8333, 0.4904], ["Ga", 0.5, 0.0, 0.4904], ["Ga", 0.6667, 0.3333, 0.4904], ["Ga", 0.8333, 0.6667, 0.4904], ["Ga", 0.8333, 0.1667, 0.4904], ["N", 0.1667, 0.6667, 0.4766], ["N", 0.3333, 1.0, 0.4766], ["N", 0.1667, 0.1667, 0.4766], ["N", 0.3333, 0.5, 0.4766], ["N", 0.5, 0.8333, 0.4766], ["N", 0.5, 0.3333, 0.4766], ["N", 0.6667, 0.6667, 0.4766], ["N", 0.8333, 1.0, 0.4766], ["N", 0.6667, 0.1667, 0.4766], ["N", 0.8333, 0.5, 0.4766], ["N", 0.0, 0.8333, 0.4766], ["N", 1.0, 0.3333, 0.4766], ["Ga", 0.1667, 0.6667, 0.4347], ["Ga", 0.3333, 1.0, 0.4347], ["Ga", 0.1667, 0.1667, 0.4347], ["Ga", 0.3333, 0.5, 0.4347], ["Ga", 0.5, 0.8333, 0.4347], ["Ga", 0.5, 0.3333, 0.4347], ["Ga", 0.6667, 0.6667, 0.4347], ["Ga", 0.8333, 1.0, 0.4347], ["Ga", 0.6667, 0.1667, 0.4347], ["Ga", 0.8333, 0.5, 0.4347], ["Ga", 0.0, 0.8333, 0.4347], ["Ga", 1.0, 0.3333, 0.4347], ["N", 0.0, 0.5, 0.4209], ["N", 0.1667, 0.8333, 0.4209], ["N", 0.0, 0.0, 0.4209], ["N", 0.1667, 0.3333, 0.4209], ["N", 0.3333, 0.6667, 0.4209], ["N", 0.3333, 0.1667, 0.4209], ["N", 0.5, 0.5, 0.4209], ["N", 0.6667, 0.8333, 0.4209], ["N", 0.5, 0.0, 0.4209], ["N", 0.6667, 0.3333, 0.4209], ["N", 0.8333, 0.6667, 0.4209], ["N", 0.8333, 0.1667, 0.4209], ["Ga", 0.0, 0.5, 0.379], ["Ga", 0.1667, 0.8333, 0.379], ["Ga", 0.0, 0.0, 0.379], ["Ga", 0.1667, 0.3333, 0.379], ["Ga", 0.3333, 0.6667, 0.379], ["Ga", 0.3333, 0.1667, 0.379], ["Ga", 0.5, 0.5, 0.379], ["Ga", 0.6667, 0.8333, 0.379], ["Ga", 0.5, 0.0, 0.379], ["Ga", 0.6667, 0.3333, 0.379], ["Ga", 0.8333, 0.6667, 0.379], ["Ga", 0.8333, 0.1667, 0.379], ["N", 0.1667, 0.6667, 0.3652], ["N", 0.3333, 1.0, 0.3652], ["N", 0.1667, 0.1667, 0.3652], ["N", 0.3333, 0.5, 0.3652], ["N", 0.5, 0.8333, 0.3652], ["N", 0.5, 0.3333, 0.3652], ["N", 0.6667, 0.6667, 0.3652], ["N", 0.8333, 1.0, 0.3652], ["N", 0.6667, 0.1667, 0.3652], ["N", 0.8333, 0.5, 0.3652], ["N", 0.0, 0.8333, 0.3652], ["N", 1.0, 0.3333, 0.3652], ["H", 0.3333, 1.0, 0.3433], ["H", 0.1667, 0.1667, 0.3433], ["H", 0.3333, 0.5, 0.3433], ["H", 0.5, 0.8333, 0.3433], ["H", 0.6667, 0.6667, 0.3433], ["H", 0.6667, 0.1667, 0.3433], ["H", 0.8333, 0.5, 0.3433], ["H", 0.0, 0.8333, 0.3433], ["H", 1.0, 0.3333, 0.3433], ["Ga", 0.0002, 0.4925, 0.9991], ["Ga", 0.1483, 0.8217, 0.996], ["Ga", 0.9973, 0.9973, 0.0003], ["Ga", 0.1718, 0.3319, 0.0022], ["Ga", 0.3275, 0.6657, 0.9993], ["Ga", 0.3253, 0.1714, 0.0027], ["Ga", 0.5017, 0.5204, 0.9987], ["Ga", 0.6507, 0.8186, 0.0022], ["Ga", 0.4945, 0.0008, 0.002], ["Ga", 0.6683, 0.3312, 0.0008], ["Ga", 0.8275, 0.6642, 0.0002], ["Ga", 0.8212, 0.154, 0.9988], ["N", 0.1605, 0.6642, 0.0126], ["N", 0.3206, 0.9969, 0.0111], ["N", 0.1597, 0.162, 0.0163], ["N", 0.3327, 0.5026, 0.0151], ["N", 0.4921, 0.8321, 0.0147], ["N", 0.4994, 0.3397, 0.0105], ["N", 0.6678, 0.664, 0.0172], ["N", 0.8241, 0.9896, 0.0129], ["N", 0.6629, 0.1658, 0.0154], ["N", 0.8367, 0.5004, 0.0133], ["N", 0.994, 0.8289, 0.0141], ["N", 0.9962, 0.3232, 0.0126], ["Ga", 0.1659, 0.6668, 0.0548], ["Ga", 0.3303, 0.9982, 0.0549], ["Ga", 0.165, 0.1657, 0.0571], ["Ga", 0.3343, 0.5011, 0.0561], ["Ga", 0.4989, 0.8326, 0.0561], ["Ga", 0.501, 0.3359, 0.0549], ["Ga", 0.6674, 0.6661, 0.0573], ["Ga", 0.8323, 0.9987, 0.0552], ["Ga", 0.667, 0.1668, 0.0562], ["Ga", 0.8349, 0.5014, 0.0553], ["Ga", 0.9994, 0.8325, 0.0553], ["Ga", 0.9991, 0.3318, 0.0551], ["N", 0.0, 0.5, 0.0694], ["N", 0.1667, 0.8333, 0.0694], ["N", 0.0, 0.0, 0.0694], ["N", 0.1667, 0.3333, 0.0694], ["N", 0.3333, 0.6667, 0.0694], ["N", 0.3333, 0.1667, 0.0694], ["N", 0.5, 0.5, 0.0694], ["N", 0.6667, 0.8333, 0.0694], ["N", 0.5, 0.0, 0.0694], ["N", 0.6667, 0.3333, 0.0694], ["N", 0.8333, 0.6667, 0.0694], ["N", 0.8333, 0.1667, 0.0694], ["Ga", 0.0, 0.5, 0.1114], ["Ga", 0.1667, 0.8333, 0.1114], ["Ga", 0.0, 0.0, 0.1114], ["Ga", 0.1667, 0.3333, 0.1114], ["Ga", 0.3333, 0.6667, 0.1114], ["Ga", 0.3333, 0.1667, 0.1114], ["Ga", 0.5, 0.5, 0.1114], ["Ga", 0.6667, 0.8333, 0.1114], ["Ga", 0.5, 0.0, 0.1114], ["Ga", 0.6667, 0.3333, 0.1114], ["Ga", 0.8333, 0.6667, 0.1114], ["Ga", 0.8333, 0.1667, 0.1114], ["N", 0.1667, 0.6667, 0.1251], ["N", 0.3333, 1.0, 0.1251], ["N", 0.1667, 0.1667, 0.1251], ["N", 0.3333, 0.5, 0.1251], ["N", 0.5, 0.8333, 0.1251], ["N", 0.5, 0.3333, 0.1251], ["N", 0.6667, 0.6667, 0.1251], ["N", 0.8333, 1.0, 0.1251], ["N", 0.6667, 0.1667, 0.1251], ["N", 0.8333, 0.5, 0.1251], ["N", 0.0, 0.8333, 0.1251], ["N", 1.0, 0.3333, 0.1251], ["Ga", 0.1667, 0.6667, 0.1671], ["Ga", 0.3333, 1.0, 0.1671], ["Ga", 0.1667, 0.1667, 0.1671], ["Ga", 0.3333, 0.5, 0.1671], ["Ga", 0.5, 0.8333, 0.1671], ["Ga", 0.5, 0.3333, 0.1671], ["Ga", 0.6667, 0.6667, 0.1671], ["Ga", 0.8333, 1.0, 0.1671], ["Ga", 0.6667, 0.1667, 0.1671], ["Ga", 0.8333, 0.5, 0.1671], ["Ga", 0.0, 0.8333, 0.1671], ["Ga", 1.0, 0.3333, 0.1671], ["N", 0.0, 0.5, 0.1808], ["N", 0.1667, 0.8333, 0.1808], ["N", 0.0, 0.0, 0.1808], ["N", 0.1667, 0.3333, 0.1808], ["N", 0.3333, 0.6667, 0.1808], ["N", 0.3333, 0.1667, 0.1808], ["N", 0.5, 0.5, 0.1808], ["N", 0.6667, 0.8333, 0.1808], ["N", 0.5, 0.0, 0.1808], ["N", 0.6667, 0.3333, 0.1808], ["N", 0.8333, 0.6667, 0.1808], ["N", 0.8333, 0.1667, 0.1808], ["Ga", 0.0, 0.5, 0.2228], ["Ga", 0.1667, 0.8333, 0.2228], ["Ga", 0.0, 0.0, 0.2228], ["Ga", 0.1667, 0.3333, 0.2228], ["Ga", 0.3333, 0.6667, 0.2228], ["Ga", 0.3333, 0.1667, 0.2228], ["Ga", 0.5, 0.5, 0.2228], ["Ga", 0.6667, 0.8333, 0.2228], ["Ga", 0.5, 0.0, 0.2228], ["Ga", 0.6667, 0.3333, 0.2228], ["Ga", 0.8333, 0.6667, 0.2228], ["Ga", 0.8333, 0.1667, 0.2228], ["N", 0.1667, 0.6667, 0.2365], ["N", 0.3333, 1.0, 0.2365], ["N", 0.1667, 0.1667, 0.2365], ["N", 0.3333, 0.5, 0.2365], ["N", 0.5, 0.8333, 0.2365], ["N", 0.5, 0.3333, 0.2365], ["N", 0.6667, 0.6667, 0.2365], ["N", 0.8333, 1.0, 0.2365], ["N", 0.6667, 0.1667, 0.2365], ["N", 0.8333, 0.5, 0.2365], ["N", 0.0, 0.8333, 0.2365], ["N", 1.0, 0.3333, 0.2365], ["H", 0.3333, 1.0, 0.2584], ["H", 0.1667, 0.1667, 0.2584], ["H", 0.3333, 0.5, 0.2584], ["H", 0.5, 0.8333, 0.2584], ["H", 0.6667, 0.6667, 0.2584], ["H", 0.6667, 0.1667, 0.2584], ["H", 0.8333, 0.5, 0.2584], ["H", 0.0, 0.8333, 0.2584], ["H", 1.0, 0.3333, 0.2584], ["O", 0.1261, 0.677, 0.8627], ["O", 0.8671, 0.5023, 0.9237], ["N", 0.8662, 0.3824, 0.6978], ["Al", 0.5408, 0.9576, 0.695], ["Al", 0.6913, 0.8236, 0.6823], ["O", 0.9143, 0.0469, 0.8992], ["B", 0.965, 0.9241, 0.7697], ["N", 0.8339, 0.8452, 0.7533], ["O", 0.1921, 0.3619, 0.6385], ["Al", 0.6007, 0.2541, 0.7233], ["O", 0.3662, 0.4196, 0.6874], ["O", 0.9922, 0.4669, 0.6412], ["O", 0.5568, 0.7961, 0.7706], ["N", 0.554, 0.3232, 0.7551], ["O", 0.2942, 0.4925, 0.8753], ["O", 0.0003, 0.8744, 0.7926], ["O", 0.5388, 0.2044, 0.8223], ["Al", 0.2649, 0.7803, 0.6609], ["Al", 0.5779, 0.0705, 0.8321], ["B", 0.6285, 0.0467, 0.9501], ["Al", 0.4967, 0.4302, 0.8481], ["Al", 0.5341, 0.485, 0.6997], ["O", 0.7351, 0.7817, 0.8131], ["O", 0.5091, 0.0117, 0.9635], ["O", 0.9468, 0.6892, 0.7194], ["O", 0.6479, 0.4737, 0.8295], ["Al", 0.1225, 0.3167, 0.709], ["O", 0.5592, 0.416, 0.9276], ["B", 0.2823, 0.4446, 0.7465], ["Al", 0.4891, 0.9929, 0.8976], ["Al", 0.81, 0.6804, 0.7404], ["Al", 0.7062, 0.3571, 0.8272], ["O", 0.7194, 0.3537, 0.9627], ["B", 0.2452, 0.6498, 0.7483], ["N", 0.5645, 0.4828, 0.6408], ["Al", 0.2544, 0.4792, 0.837], ["Al", 0.2537, 0.3224, 0.8896], ["B", 0.3109, 0.2799, 0.8068], ["B", 0.9512, 0.1278, 0.7792], ["B", 0.8535, 0.2785, 0.718], ["B", 0.4654, 0.7827, 0.8369], ["O", 0.4961, 0.0649, 0.7154], ["B", 0.2136, 0.718, 0.8855], ["Al", 0.1789, 0.5299, 0.9382], ["B", 0.7058, 0.7361, 0.9535], ["Al", 0.2132, 0.1407, 0.7545], ["O", 0.9278, 0.605, 0.8117], ["Al", 0.5329, 0.3139, 0.6556], ["O", 0.9403, 0.2185, 0.7212], ["O", 0.8448, 0.246, 0.9109], ["O", 0.1149, 0.1965, 0.6836], ["O", 0.0191, 0.4534, 0.9591], ["Al", 0.7283, 0.8692, 0.7818], ["O", 0.3473, 0.825, 0.8871], ["O", 0.1638, 0.731, 0.6938], ["Al", 0.27, 0.2944, 0.6619], ["Al", 0.0011, 0.5391, 0.842], ["O", 0.7095, 0.0643, 0.6835], ["O", 0.2623, 0.3146, 0.9693], ["O", 0.1347, 0.4666, 0.6922], ["Al", 0.9218, 0.2689, 0.8266], ["B", 0.9748, 0.1355, 0.8768], ["O", 0.7469, 0.237, 0.7385], ["O", 0.2759, 0.2367, 0.9222], ["O", 0.8575, 0.9462, 0.699], ["O", 0.889, 0.1614, 0.8586], ["N", 0.3048, 0.1822, 0.7894], ["O", 0.5626, 0.8015, 0.8602], ["N", 0.3258, 0.6429, 0.9599], ["Al", 0.8875, 0.7485, 0.8166], ["Al", 0.1092, 0.8472, 0.7118], ["O", 0.4335, 0.9023, 0.6668], ["O", 0.7405, 0.1537, 0.8139], ["O", 0.3229, 0.7966, 0.7553], ["O", 0.6605, 0.6472, 0.6801], ["O", 0.6182, 0.989, 0.9221], ["Al", 0.1925, 0.9993, 0.6515], ["O", 0.0325, 0.0044, 0.9625], ["O", 0.5727, 0.5908, 0.8675], ["O", 0.1857, 0.3799, 0.9256], ["Al", 0.0287, 0.5613, 0.7087], ["N", 0.8403, 0.1747, 0.6421], ["O", 0.5684, 0.3424, 0.6936], ["N", 0.9842, 0.7943, 0.9075], ["N", 0.8743, 0.7783, 0.8559], ["O", 0.7793, 0.8617, 0.9388], ["B", 0.7492, 0.0461, 0.6557], ["O", 0.108, 0.5808, 0.7432], ["Al", 0.7132, 0.1609, 0.775], ["N", 0.188, 0.8499, 0.6379], ["O", 0.1003, 0.9497, 0.6843], ["B", 0.9326, 0.7887, 0.8815], ["Al", 0.6929, 0.7468, 0.8502], ["Al", 0.1501, 0.4799, 0.655], ["Al", 0.371, 0.98, 0.7437], ["Al", 0.8369, 0.3252, 0.6591], ["N", 0.0275, 0.0734, 0.7619], ["O", 0.7972, 0.3758, 0.7923], ["N", 0.3319, 0.5839, 0.747], ["N", 0.6029, 0.5692, 0.7355], ["O", 0.4749, 0.6704, 0.919], ["N", 0.3429, 0.1871, 0.6452], ["N", 0.777, 0.1284, 0.9591], ["O", 0.0055, 0.2208, 0.8001], ["Al", 0.7884, 0.2301, 0.8764], ["Al", 0.4572, 0.8734, 0.7834], ["O", 0.2788, 0.6432, 0.6422], ["N", 0.7913, 0.6715, 0.959], ["N", 0.8421, 0.3744, 0.8515], ["B", 0.4545, 0.6716, 0.9477], ["N", 0.3411, 0.3858, 0.8244], ["B", 0.2383, 0.3073, 0.941], ["Al", 0.7214, 0.4925, 0.9414], ["B", 0.6827, 0.6051, 0.6521], ["N", 0.2302, 0.3133, 0.7401], ["N", 0.5098, 0.0558, 0.7726], ["O", 0.6789, 0.3072, 0.6418], ["N", 0.5704, 0.688, 0.9671], ["O", 0.4081, 0.316, 0.877], ["Al", 0.477, 0.1981, 0.7858], ["Al", 0.0193, 0.6669, 0.926], ["Al", 0.8049, 0.0392, 0.9264], ["O", 0.1519, 0.6352, 0.9116], ["O", 0.074, 0.7691, 0.9584], ["Al", 0.5227, 0.6888, 0.7398], ["O", 0.5677, 0.8109, 0.7098], ["O", 0.8113, 0.6847, 0.641], ["O", 0.6126, 0.0919, 0.8694], ["N", 0.7045, 0.9011, 0.6469], ["Al", 0.8489, 0.3365, 0.9418], ["O", 0.3729, 0.6506, 0.8298], ["Al", 0.46, 0.6428, 0.8832], ["Al", 0.4447, 0.2623, 0.9106], ["B", 0.835, 0.5137, 0.7888], ["O", 0.0454, 0.0215, 0.6386], ["Al", 0.8773, 0.0247, 0.7344], ["N", 0.8027, 0.0569, 0.7693], ["Al", 0.9537, 0.8502, 0.9432], ["B", 0.6293, 0.4717, 0.756], ["N", 0.4749, 0.8937, 0.8213], ["N", 0.2159, 0.9877, 0.738], ["Al", 0.9959, 0.0226, 0.6744], ["N", 0.7664, 0.5602, 0.7702], ["O", 0.1113, 0.2048, 0.8706], ["O", 0.0839, 0.4445, 0.8297], ["O", 0.4506, 0.1128, 0.9108]]}, "definitions": "The barrier for holes is the channel's valence edge less the insulator's, and that for electrons is the insulator's conduction edge less the channel's. By our own rule, the glass's valence edge passes over one filled level for every 20 anions, which in oxides usually puts it 0.2 to 0.7 eV under the highest, and with nitrogen can put it further. Its conduction edge passes over up to as many empty levels that are spread over fewer than ten atoms.", "run_times": ["r²SCAN and HSE06 on the channel's crystal (4 atoms): 11 s on 16 vCPUs (Intel Xeon).", "melt, quench and vibrations of the glass with PET-MAD, 6 runs (129 atoms): 2,514 to 3,375 s each on 4 vCPUs (AMD EPYC).", "r²SCAN relaxation of the glass in the DFT code, 6 runs (129 atoms): 149 to 229 s each on 16 vCPUs (AMD EPYC, Intel Xeon).", "levels of the glass in the DFT code, once with HSE06 and twice with dielectric-dependent PBE0, 6 runs (129 atoms): 177 to 288 s each on 16 vCPUs (AMD EPYC, Intel Xeon).", "melt and quench of the insulator on the channel with PET-MAD, 10 runs (314 atoms): 921 to 5,056 s each on 16 vCPUs (AMD EPYC, Intel Xeon).", "r²SCAN relaxation of the stack in the DFT code, 10 runs (404 atoms): 384 to 1,443 s each on 16 vCPUs (AMD EPYC, Intel Xeon)."]}